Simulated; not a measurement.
{"property": "migration barrier of a dopant or an impurity", "host": "Ru", "host_structure": "hcp", "guest": "Ti", "defect": "Ti on a site of Ru, paired with a vacancy of Ru", "definition": "The highest point of the lowest path that was found on which the guest can travel without end in at least one direction, counted from the defect's lowest form (a form is a relaxed local minimum). As for diffusion in equilibrium, the path needn't pass through that form, though a guest that starts there has to get out of it first. Only paths on which the vacancy stays within 3.8 Å of the guest's site count, so the path has any way that the vacancy needs round the guest as well as their exchange. It leaves out the energy to form the vacancy.", "method": "Plane-wave PAW DFT in our DFT code, on the host's r²SCAN lattice, with the supercell fixed and all atoms free. Forms were relaxed from many starts and joined by climbing-image elastic bands, in r²SCAN at 420 eV, in 96 sites with 2×2×2 k-points. In all it took 8 relaxations and 16 bands in r²SCAN. r²SCAN's barrier is from single points on the deciding structures, at 520 eV with 4×4×4 k-points. It has no spin polarisation. There is no zero-point, thermal, spin–orbit or added dispersion term.", "known_errors": "r²SCAN missed 10 measured activation energies of solutes in Cu and Al by 0.23 eV on average (at worst 0.56 too low). No other host was checked. The search can miss a lower form or path. A second one, with other random starts and twice the effort, moved 3 of 97 barriers by over 0.1 eV. VASP, on the same structures, came within 0.02 eV of 18 r²SCAN barriers of closed-shell defects in hosts with a gap, on average, and 0.11 at worst.", "migration_barrier_eV": {"r2SCAN": 2.27}, "r2SCAN_barrier_is_for_travel": "in all three dimensions", "highest_hop_in_which_the_guest_moves": {"top_over_the_lowest_form_eV": {"r2SCAN": 0.68}, "top_over_its_own_lower_end_in_r2SCAN_as_relaxed_eV": 0.72}, "diffusion_by_thermal_vacancies": {"about": "The activation energy is the formation energy, less the binding (positive if they attract), plus the migration barrier, all in r²SCAN.", "r2SCAN_vacancy_formation_eV": 2.89, "r2SCAN_binding_of_the_lowest_pair_eV": 0.11, "r2SCAN_activation_energy_eV": 5.05}, "directions": {"about": "These are r²SCAN's as relaxed, and those by extent count from form A. Directions and planes are in the conventional cell, and stand for their equivalents, which together may span more dimensions than one path does. All but the lowest had a lighter search, and so are upper bounds.", "r2SCAN_barriers_by_extent_of_travel_eV": {"in all three dimensions": 2.31}}, "path": {"about": "Structures and energies here are r²SCAN's as relaxed, before the final single points, and energies count from form A. A letter stands for all of a form's copies by symmetry, and a hop may be taken either way. Up to five of the lowest forms are listed, with those on the path. Other atoms than those named may lie well off their sites.", "forms": {"A": {"r2SCAN_energy_eV": 0.0, "is": "Ti on a site of Ru, with a site of Ru empty 2.6 Å from its own. Nearest to the guest are 11 Ru at 2.61 to 2.79 Å."}, "B": {"r2SCAN_energy_eV": 0.08, "is": "Ti on a site of Ru, with a site of Ru empty 2.7 Å from its own. Nearest to the guest are 11 Ru at 2.63 to 2.86 Å."}, "C": {"r2SCAN_energy_eV": 0.13, "is": "Ti on a site of Ru, with a site of Ru empty 3.8 Å from its own. Nearest to the guest are 12 Ru at 2.65 to 2.74 Å."}}, "hops": [{"hop": 1, "between": ["A", "B"], "largest_moves": "Ru by 2.7 Å", "r2SCAN_energies_along_it_eV": [0.0, 0.41, 1.69, 2.31, 1.97, 0.97, 0.51, 0.13], "is_the_highest": true}, {"hop": 2, "between": ["A", "A"], "largest_moves": "Ti by 2.3 Å", "r2SCAN_energies_along_it_eV": [0.0, 0.19, 0.57, 0.72, 0.57, 0.18, 0.0]}], "a_sequence_of_hops_that_repeats": [1, 1, 2], "at_the_highest_saddle": "Nearest to the guest are 11 Ru at 2.37 to 2.85 Å."}, "r2SCAN_as_relaxed_by_sites_in_the_supercell_eV": {"96": 2.31}, "structures": {"about": "The cells are the host's r²SCAN ones. The atoms are those within 4.5 Å of the guest, in Å from it, as r²SCAN relaxed them. The saddle needn't lie beside the lowest form.", "space_group": "P6_3/mmc (194)", "conventional_cell_ang": [[2.704, 0.0, 0.0], [-1.352, 2.342, 0.0], [0.0, 0.0, 4.261]], "supercell_ang": [[10.817, 0.0, 0.0], [-5.408, 9.368, 0.0], [0.0, 0.0, 12.784]], "lowest_form": ["Ti 0.00 0.00 0.00", "Ru -0.09 1.63 2.03", "Ru -1.46 -0.74 2.04", "Ru 1.30 -2.30 -0.14", "Ru 2.64 0.03 -0.14", "Ru 1.28 -0.74 -2.28", "Ru 1.30 2.39 -0.11", "Ru -1.42 -2.32 -0.11", "Ru -1.42 -0.74 -2.25", "Ru -0.07 1.60 -2.25", "Ru -2.79 0.05 -0.13", "Ru -1.43 2.39 -0.13", "Ru -0.07 -3.06 2.00", "Ru 2.61 1.59 2.00", "Ru -2.78 1.60 2.00", "Ru -0.07 -3.07 -2.24", "Ru 2.62 1.60 -2.24", "Ru -2.77 1.60 -2.26", "Ru -0.05 0.03 4.13", "Ru -0.07 0.04 -4.37"], "highest_saddle": ["Ti 0.00 0.00 0.00", "Ru 1.35 -1.59 1.12", "Ru 0.05 1.49 -2.09", "Ru -1.31 -0.90 -2.08", "Ru 0.04 1.46 2.20", "Ru 1.42 -0.91 -2.04", "Ru -1.34 2.29 0.06", "Ru -2.67 -0.10 0.07", "Ru 1.43 2.26 0.08", "Ru -1.27 -0.91 2.20", "Ru -1.27 -2.47 0.08", "Ru 2.85 -0.02 -0.01", "Ru -2.65 1.46 -2.07", "Ru -2.65 1.44 2.20", "Ru 2.75 1.49 -2.08", "Ru 2.75 1.45 2.19", "Ru 0.08 -3.20 -2.06", "Ru -0.02 -3.31 2.27", "Ru 0.06 -0.11 -4.17", "Ru 0.08 -0.13 4.32"]}, "warnings_in_any_run_including_those_set_aside": {"cutoff_below_recommended": "The cutoff of 420 eV is below the recommended 500 eV.", "neb_end_point": "The last end point has a residual force of 0.165 eV/Å, so the barrier from this end point is underestimated."}, "run_times": ["a stretch of the search, which is many r²SCAN relaxations and elastic bands, in our DFT code, 3 runs (95 atoms): 2,200 to 6,442 s each on 16 vCPUs (AMD EPYC).", "r²SCAN single point, at the higher cutoff and on the finer mesh, in our DFT code, 7 runs (95 atoms): 291 to 376 s each on 16 vCPUs (AMD EPYC).", "r²SCAN relaxation and single point of a cell without the pair, in our DFT code, 3 runs (95 to 96 atoms): 349 to 405 s each on 16 vCPUs (AMD EPYC)."]}